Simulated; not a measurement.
{"formula": "NaCuZrSe3", "space_group": "Pnma", "property": "relaxed structure and formation energy", "method": {"name": "r²SCAN", "program": "dft", "known_error": "On compounds other than oxides and halides in our tests, it missed measured formation enthalpies by 0.06 eV per atom and volumes by 1.6% on average. Its competing phases and elements may have used any of our builds. Put on one zero, their energies agreed within 0.13 meV per atom in nine of ten, but about one magnetic run in fifty ended in another state."}, "notes": ["A learned potential took the relaxation's first steps, and DFT finished it. No distortion of lower symmetry was looked for, except any that an order of spins or orbitals brings, so the crystal may be unstable against one.", "The hull is built from a list of measured and predicted phases of these elements, in the same method. Most of those were relaxed by a learned potential and then loosely by DFT, which in a few left the potential's cell as it was.", "In our tests the cohesive energies of 22 transition metals missed by 0.4 eV per atom on average, and a compound carries its elements' errors in proportion.", "A label such as Se1 counts that element's sites, in the structure's order.", "The formation energy is relative to bcc Na, fcc Cu, ω-Zr (lower in r²SCAN than its usual form) and trigonal Se.", "Our list of phases has no other structure of this formula, so none was compared.", "r²SCAN puts Cu's and Ag's filled d levels too high, so such a compound's gap is typically 0.6 to 1.1 eV too narrow, and can close."], "caution": "Some of these results are doubtful; see the notes after them.", "values": {"formation_energy_eV_per_atom": -1.252, "energy_above_hull_meV_per_atom": 0, "cohesive_energy_eV_per_atom": 4.29, "band_gap_eV": 0.51, "gap_is_direct": true, "least_direct_gap_eV": 0.51, "density_g_per_cm3": 5.1, "volume_Å3_per_atom": 22.52, "magnetic_order": "none", "dimensions_of_bonding": 3, "is_polar": false, "nearest_neighbours_Å": {"Cu–Se": 2.42, "Zr–Se": 2.62, "Na–Se": 3.0}, "neighbours": {"Na": "7 Se (6 at 3.00 to 3.13 and 1 at 3.54 Å) and 1 Cu at 3.49 Å [1 more Se at 4.17 Å]", "Cu": "4 Se (1 at 2.42, 2 at 2.47 and 1 at 2.52 Å), 2 Cu at 2.69 Å and 2 Zr at 3.07 Å [CuSe₄ tetrahedron, angles 102 to 115°]", "Zr": "6 Se at 2.62 to 2.81 Å and 2 Cu at 3.07 Å [ZrSe₆ octahedron, angles 83 to 99°]", "Se1": "3 Zr (2 at 2.73 and 1 at 2.81 Å) and 2 Na at 3.00 Å", "Se2": "1 Cu at 2.42 Å, 2 Zr at 2.69 Å and 3 Na (2 at 3.13 and 1 at 3.54 Å)", "Se3": "3 Cu (2 at 2.47 and 1 at 2.52 Å), 1 Zr at 2.62 Å and 2 Na at 3.05 Å"}, "shortest_distances_of_other_pairs_Å": {"Na–Na": 3.85, "Zr–Zr": 3.85}, "lowest_mixture_of_other_formulas": [{"formula": "NaCuZr2Se5", "space_group": "Cmcm", "share_of_atoms": 0.5, "formation_energy_eV_per_atom": -1.369, "structure_is_by_analogy": true}, {"formula": "Na2ZrSe3", "space_group": "C2/m", "share_of_atoms": 0.333, "formation_energy_eV_per_atom": -1.549, "structure_is_from": "the Materials Project"}, {"formula": "Cu3Se2", "space_group": "P-42_1m", "share_of_atoms": 0.139, "formation_energy_eV_per_atom": -0.191, "structure_is_from": "the Materials Project"}, {"formula": "Cu", "share_of_atoms": 0.028}], "energy_above_that_mixture_meV_per_atom": -25}, "measured": ["The measured optical gap is 1 eV, at an unstated temperature, by diffuse reflectance, on a powder, taken here to be of the form with space group Pnma (Tassanov et al., Chemistry of Materials, 2026).", "Measured: band gap 1.0 eV (powder, diffuse reflectance).", "Measured: optical gap 1.0 eV (at an unstated temperature, by diffuse reflectance, on a powder)."], "structure": {"cell": {"a": 13.595, "b": 3.852, "c": 10.323}, "sites": [["Na", "4c", 0.2281, 0.25, 0.0443], ["Cu", "4c", 0.493, 0.25, 0.5907], ["Zr", "4c", 0.0099, 0.25, 0.3218], ["Se", "4c", 0.1037, 0.25, 0.5643], ["Se", "4c", 0.3633, 0.25, 0.7512], ["Se", "4c", 0.3955, 0.25, 0.3826]], "relaxed_in": "r²SCAN", "before_relaxation": {"source": "a calculated one from the Materials Project", "space_group": "Pnma", "cell": {"a": 13.561, "b": 3.849, "c": 10.328}, "sites": [["Na", "4c", 0.2285, 0.25, 0.0444], ["Cu", "4c", 0.4919, 0.25, 0.591], ["Zr", "4c", 0.0104, 0.25, 0.3218], ["Se", "4c", 0.1037, 0.25, 0.5644], ["Se", "4c", 0.3622, 0.25, 0.7516], ["Se", "4c", 0.3957, 0.25, 0.3821]]}}, "notes_on_the_results": {"notes": ["With a gap as narrow as this crystal's, r²SCAN can put the wrong valley lowest, as it does in Ge.", "Through its 7 Se, Na shares faces with 2 Na, edges with 3 Cu and 4 Zr, and corners with 4 Na, 3 Cu and 6 Zr. Through its 4 Se, Cu shares edges with 3 Na, 2 Cu and 2 Zr, and corners with 3 Na, 2 Cu (Cu–Se–Cu 103°) and 1 Zr. Through its 6 Se, Zr shares edges with 4 Na, 2 Cu and 4 Zr, and corners with 6 Na and 1 Cu.", "The relaxed crystal is itself among the listed phases, one from the Materials Project, and the Materials Project or the COD lists a sample in its space group.", "No moments survive from a start with parallel spins.", "The band gap is direct, at Γ."]}, "run_times": {"relaxation_and_ground_state": ["r²SCAN single point, 3 runs (24 atoms): from 39 s (20 k-points, spin-polarised) to 53 s (84 k-points) on 4 vCPUs, summing to 2.2 min.", "r²SCAN relaxation (24 atoms, 40 k-points, 6 steps): 64 s on 4 vCPUs (Intel Xeon 6975P-C).", "r²SCAN single point with band energies, 2 runs (24 atoms, 48 k-points): 27 s (bands at 4 k-points) and 70 s (bands at 77 k-points) on 4 vCPUs.", "Together these used 19 vCPU-minutes."]}}